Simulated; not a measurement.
{"series": "the O 1s line of O that is bonded to two Hf and one Ga at an interface, from that of the amorphous HfO₂ there, by the stack", "what_changes": "the stack, and the atom's own place and strain", "about": "These values are gathered from the members' own records, and the series may have further members that aren't given here. A pair of members is compared in the methods that have both. The methods disagree on it if two put it in opposite orders, each by more than any stated margin, and it's otherwise too close to tell if one is within that margin. Signs are counted likewise. A percentage is null where the mean size is within the margin. Agreement between methods doesn't show that they're right.", "quantities": [{"quantity": "its shift, in eV", "methods_and_checks": [{"for": ["O105 in a stack of HfO₂ on GaAs(110), 0.6 Å into the amorphous HfO₂ from interface 2", "O99 in a stack of HfO₂ on Ga-terminated GaAs(001), 1.2 Å into the amorphous HfO₂ from interface 1"], "about": "XPS binding energies by ΔSCF in VASP 6.6.1, with plane waves to 420 eV and PAW potentials, in the screened hybrid HSE06, the meta-GGA r²SCAN and the GGA PBEsol, each self-consistent. A binding energy is the total energy with one core electron taken from one atom, less the ground state's, with the atoms held. The valence electrons relax about the hole. The hole is spherical and has no spin, and the other core electrons are frozen, so there are no multiplets, spin–orbit splittings, satellites or widths. The structures were relaxed beforehand in our DFT code's HSE06. The runs have the one k-point (¼, ¼, ¼). The electron leaves the cell, and the hole's periodic images are removed by this study's own solution of Komsa and Pasquarello's model, with the layers' calculated optical permittivities. That leaves a lone hole at its nearest interface, with the thick layer on each side going on for ever, and with any layer of under 8.5 Å between them as it is. No layer has free carriers. Each binding energy is calculated as a difference from the same line in a gas, and put on an absolute scale by the measured O 1s at 539.9 eV in H₂O (as given in Huang, J. Chem. Theory Comput., 20, 7990, 2024). A shift uses no measured value. The valence edge of GaAs is its bulk's, at the layer's middle in the clean stack, in each functional's own bands, and a crystal's includes spin–orbit coupling. Its distance from this cell's last filled level is our DFT code's, with r²SCAN's for PBEsol. A measurement from the Fermi level is higher by that level's height over the edge. Against measurements, this study's HSE06 values (r²SCAN's at metals) were off on average by 0.32 eV (28.4%) in 55 shifts of atoms at interfaces or defects (with the right sign in 50 of the 51 of 0.3 eV or more), 0.33 eV (12.1%) in 16 shifts between layers (with the right sign in 16 of the 16 of 0.3 eV or more) and 0.42 eV (42% of a typical shift of 1 eV) in 38 lines counted from another element's or from a metal's Fermi level. Our marks are 25% with nine right signs in ten for each of the first two groups, and 0.5 eV for the third. By those, the first misses. Without GeO₂'s values, whose miss led us to change Ge's PAW file, the first group was 0.29 eV (26.6%) off, and the first misses. 49 more measured values have no calculated one. A measured peak's assignment to a bonding is itself often inferred, and some were measured on another shell, as Ga's and Ge's 3d. Of the shifts in the first two groups, O's 12 were 0.50 eV (32.1%) off. As a test of the frozen core, HSE06's shifts between gas molecules were set against all-electron ΔSCF in PySCF: O 1s was, on average over 15 shifts, 0.02 eV (1%) off. Each value is one atom's, in one small model, and atoms of one bonding differ by a few tenths of an eV in a glass. The core is frozen but for the hole."}, {"for": ["O130 in a stack of amorphous HfO₂ on amorphous InGaZnO₄, 0.7 Å into the amorphous HfO₂ from interface 1"], "about": "XPS binding energies by ΔSCF in VASP 6.6.1, with plane waves to 420 eV and PAW potentials, in the screened hybrid HSE06, the meta-GGA r²SCAN and the GGA PBEsol, each self-consistent. A binding energy is the total energy with one core electron taken from one atom, less the ground state's, with the atoms held. The valence electrons relax about the hole. The hole is spherical and has no spin, and the other core electrons are frozen, so there are no multiplets, spin–orbit splittings, satellites or widths. The structures were relaxed beforehand in our DFT code's HSE06. The runs have the one k-point (¼, ¼, ¼). The electron leaves the cell, and the hole's periodic images are removed by this study's own solution of Komsa and Pasquarello's model, with the layers' calculated optical permittivities. That leaves a lone hole at its nearest interface, with the thick layer on each side going on for ever, and with any layer of under 8.5 Å between them as it is. No layer has free carriers. Each binding energy is calculated as a difference from the same line in a gas, and put on an absolute scale by the measured O 1s at 539.9 eV in H₂O (as given in Huang, J. Chem. Theory Comput., 20, 7990, 2024). A shift uses no measured value. The valence edge of amorphous InGaZnO₄ is its bulk's, at the layer's middle in the clean stack, in each functional's own bands, and a crystal's includes spin–orbit coupling. Its distance from this cell's last filled level is our DFT code's, with r²SCAN's for PBEsol. A measurement from the Fermi level is higher by that level's height over the edge. Against measurements, this study's HSE06 values (r²SCAN's at metals) were off on average by 0.32 eV (28.4%) in 55 shifts of atoms at interfaces or defects (with the right sign in 50 of the 51 of 0.3 eV or more), 0.33 eV (12.1%) in 16 shifts between layers (with the right sign in 16 of the 16 of 0.3 eV or more) and 0.42 eV (42% of a typical shift of 1 eV) in 38 lines counted from another element's or from a metal's Fermi level. Our marks are 25% with nine right signs in ten for each of the first two groups, and 0.5 eV for the third. By those, the first misses. Without GeO₂'s values, whose miss led us to change Ge's PAW file, the first group was 0.29 eV (26.6%) off, and the first misses. 49 more measured values have no calculated one. A measured peak's assignment to a bonding is itself often inferred, and some were measured on another shell, as Ga's and Ge's 3d. Of the shifts in the first two groups, O's 12 were 0.50 eV (32.1%) off. As a test of the frozen core, HSE06's shifts between gas molecules were set against all-electron ΔSCF in PySCF: O 1s was, on average over 15 shifts, 0.02 eV (1%) off. Each value is one atom's, in one small model, and atoms of one bonding differ by a few tenths of an eV in a glass. The core is frozen but for the hole."}, {"for": ["O130 in a stack of amorphous HfO₂ on amorphous InGa₃Zn₂O₈, 0.7 Å into the amorphous HfO₂ from interface 1"], "about": "XPS binding energies by ΔSCF in VASP 6.6.1, with plane waves to 420 eV and PAW potentials, in the screened hybrid HSE06, the meta-GGA r²SCAN and the GGA PBEsol, each self-consistent. A binding energy is the total energy with one core electron taken from one atom, less the ground state's, with the atoms held. The valence electrons relax about the hole. The hole is spherical and has no spin, and the other core electrons are frozen, so there are no multiplets, spin–orbit splittings, satellites or widths. The structures were relaxed beforehand in our DFT code's HSE06. The runs have the one k-point (¼, ¼, ¼). The electron leaves the cell, and the hole's periodic images are removed by this study's own solution of Komsa and Pasquarello's model, with the layers' calculated optical permittivities. That leaves a lone hole at its nearest interface, with the thick layer on each side going on for ever, and with any layer of under 8.5 Å between them as it is. No layer has free carriers. Each binding energy is calculated as a difference from the same line in a gas, and put on an absolute scale by the measured O 1s at 539.9 eV in H₂O (as given in Huang, J. Chem. Theory Comput., 20, 7990, 2024). A shift uses no measured value. The valence edge of amorphous InGa₃Zn₂O₈ is its bulk's, at the layer's middle in the clean stack, in each functional's own bands, and a crystal's includes spin–orbit coupling. Its distance from this cell's last filled level is our DFT code's, with r²SCAN's for PBEsol. A measurement from the Fermi level is higher by that level's height over the edge. Against measurements, this study's HSE06 values (r²SCAN's at metals) were off on average by 0.32 eV (28.4%) in 55 shifts of atoms at interfaces or defects (with the right sign in 50 of the 51 of 0.3 eV or more), 0.33 eV (12.1%) in 16 shifts between layers (with the right sign in 16 of the 16 of 0.3 eV or more) and 0.42 eV (42% of a typical shift of 1 eV) in 38 lines counted from another element's or from a metal's Fermi level. Our marks are 25% with nine right signs in ten for each of the first two groups, and 0.5 eV for the third. By those, the first misses. Without GeO₂'s values, whose miss led us to change Ge's PAW file, the first group was 0.29 eV (26.6%) off, and the first misses. 49 more measured values have no calculated one. A measured peak's assignment to a bonding is itself often inferred, and some were measured on another shell, as Ga's and Ge's 3d. Of the shifts in the first two groups, O's 12 were 0.50 eV (32.1%) off. As a test of the frozen core, HSE06's shifts between gas molecules were set against all-electron ΔSCF in PySCF: O 1s was, on average over 15 shifts, 0.02 eV (1%) off. Each value is one atom's, in one small model, and atoms of one bonding differ by a few tenths of an eV in a glass. The core is frozen but for the hole."}, {"for": ["O157 in a stack of HfO₂ on GaN(0001), 1.0 Å into the amorphous HfO₂ from interface 1"], "about": "XPS binding energies by ΔSCF in VASP 6.6.1, with plane waves to 420 eV and PAW potentials, in the screened hybrid HSE06, the meta-GGA r²SCAN and the GGA PBEsol, each self-consistent. A binding energy is the total energy with one core electron taken from one atom, less the ground state's, with the atoms held. The valence electrons relax about the hole. The hole is spherical and has no spin, and the other core electrons are frozen, so there are no multiplets, spin–orbit splittings, satellites or widths. The structures were relaxed beforehand in our DFT code's HSE06. The runs have the one k-point (¼, ¼, ¼). The electron leaves the cell, and the hole's periodic images are removed by this study's own solution of Komsa and Pasquarello's model, with the layers' calculated optical permittivities. That leaves a lone hole at its nearest interface, with the thick layer on each side going on for ever, and with any layer of under 8.5 Å between them as it is. No layer has free carriers. Each binding energy is calculated as a difference from the same line in a gas, and put on an absolute scale by the measured O 1s at 539.9 eV in H₂O (as given in Huang, J. Chem. Theory Comput., 20, 7990, 2024). A shift uses no measured value. The valence edge of GaN is its bulk's, at the layer's middle in the clean stack, in each functional's own bands, and a crystal's includes spin–orbit coupling. Its distance from this cell's last filled level is our DFT code's, with r²SCAN's for PBEsol. A measurement from the Fermi level is higher by that level's height over the edge. Against measurements, this study's HSE06 values (r²SCAN's at metals) were off on average by 0.32 eV (28.4%) in 55 shifts of atoms at interfaces or defects (with the right sign in 50 of the 51 of 0.3 eV or more), 0.33 eV (12.1%) in 16 shifts between layers (with the right sign in 16 of the 16 of 0.3 eV or more) and 0.42 eV (42% of a typical shift of 1 eV) in 38 lines counted from another element's or from a metal's Fermi level. Our marks are 25% with nine right signs in ten for each of the first two groups, and 0.5 eV for the third. By those, the first misses. Without GeO₂'s values, whose miss led us to change Ge's PAW file, the first group was 0.29 eV (26.6%) off, and the first misses. 49 more measured values have no calculated one. A measured peak's assignment to a bonding is itself often inferred, and some were measured on another shell, as Ga's and Ge's 3d. Of the shifts in the first two groups, O's 12 were 0.50 eV (32.1%) off. As a test of the frozen core, HSE06's shifts between gas molecules were set against all-electron ΔSCF in PySCF: O 1s was, on average over 15 shifts, 0.02 eV (1%) off. Each value is one atom's, in one small model, and atoms of one bonding differ by a few tenths of an eV in a glass. The core is frozen but for the hole."}, {"for": ["O74 in a stack of amorphous HfO₂ on amorphous In₃GaZn₂O₈, 0.4 Å into the amorphous HfO₂ from interface 2"], "about": "XPS binding energies by ΔSCF in VASP 6.6.1, with plane waves to 420 eV and PAW potentials, in the screened hybrid HSE06, the meta-GGA r²SCAN and the GGA PBEsol, each self-consistent. A binding energy is the total energy with one core electron taken from one atom, less the ground state's, with the atoms held. The valence electrons relax about the hole. The hole is spherical and has no spin, and the other core electrons are frozen, so there are no multiplets, spin–orbit splittings, satellites or widths. The structures were relaxed beforehand in our DFT code's HSE06. The runs have the one k-point (¼, ¼, ¼). The electron leaves the cell, and the hole's periodic images are removed by this study's own solution of Komsa and Pasquarello's model, with the layers' calculated optical permittivities. That leaves a lone hole at its nearest interface, with the thick layer on each side going on for ever, and with any layer of under 8.5 Å between them as it is. No layer has free carriers. Each binding energy is calculated as a difference from the same line in a gas, and put on an absolute scale by the measured O 1s at 539.9 eV in H₂O (as given in Huang, J. Chem. Theory Comput., 20, 7990, 2024). A shift uses no measured value. The valence edge of amorphous In₃GaZn₂O₈ is its bulk's, at the layer's middle in the clean stack, in each functional's own bands, and a crystal's includes spin–orbit coupling. Its distance from this cell's last filled level is our DFT code's, with r²SCAN's for PBEsol. A measurement from the Fermi level is higher by that level's height over the edge. Against measurements, this study's HSE06 values (r²SCAN's at metals) were off on average by 0.32 eV (28.4%) in 55 shifts of atoms at interfaces or defects (with the right sign in 50 of the 51 of 0.3 eV or more), 0.33 eV (12.1%) in 16 shifts between layers (with the right sign in 16 of the 16 of 0.3 eV or more) and 0.42 eV (42% of a typical shift of 1 eV) in 38 lines counted from another element's or from a metal's Fermi level. Our marks are 25% with nine right signs in ten for each of the first two groups, and 0.5 eV for the third. By those, the first misses. Without GeO₂'s values, whose miss led us to change Ge's PAW file, the first group was 0.29 eV (26.6%) off, and the first misses. 49 more measured values have no calculated one. A measured peak's assignment to a bonding is itself often inferred, and some were measured on another shell, as Ga's and Ge's 3d. Of the shifts in the first two groups, O's 12 were 0.50 eV (32.1%) off. As a test of the frozen core, HSE06's shifts between gas molecules were set against all-electron ΔSCF in PySCF: O 1s was, on average over 15 shifts, 0.02 eV (1%) off. Each value is one atom's, in one small model, and atoms of one bonding differ by a few tenths of an eV in a glass. The core is frozen but for the hole."}], "members": [{"member": "O105 in a stack of HfO₂ on GaAs(110), 0.6 Å into the amorphous HfO₂ from interface 2", "note": "Its faces' As was allowed to bond to the film's metal but not to O, which sets a large dipole. One As atom there is threefold. In HSE06 the film's bands, and probably its defects' levels with them, lie 1.1 eV lower against the channel than on a cation-terminated (001) face, and the barrier for electrons is 1.0 eV in place of 2.1.", "HSE06": -0.16, "r²SCAN": -0.15, "PBEsol": -0.18}, {"member": "O130 in a stack of amorphous HfO₂ on amorphous InGaZnO₄, 0.7 Å into the amorphous HfO₂ from interface 1", "HSE06": 1.08, "r²SCAN": 1.03, "PBEsol": 0.93}, {"member": "O130 in a stack of amorphous HfO₂ on amorphous InGa₃Zn₂O₈, 0.7 Å into the amorphous HfO₂ from interface 1", "HSE06": 0.96, "r²SCAN": 0.93, "PBEsol": 0.85}, {"member": "O157 in a stack of HfO₂ on GaN(0001), 1.0 Å into the amorphous HfO₂ from interface 1", "HSE06": 0.26, "r²SCAN": 0.28, "PBEsol": 0.22}, {"member": "O74 in a stack of amorphous HfO₂ on amorphous In₃GaZn₂O₈, 0.4 Å into the amorphous HfO₂ from interface 2", "HSE06": 0.69, "r²SCAN": 0.68, "PBEsol": 0.61}, {"member": "O99 in a stack of HfO₂ on Ga-terminated GaAs(001), 1.2 Å into the amorphous HfO₂ from interface 1", "HSE06": 0.06, "r²SCAN": 0.05, "PBEsol": 0.04}], "agreement": {"margin": 0.1, "all methods": {"on_each_member's_sign": {"agree": 5, "disagree": 0, "too_close_to_tell": 1}, "on_each_pair's_order": {"agree": 14, "disagree": 0, "too_close_to_tell": 1}}, "r²SCAN against HSE06": {"on_each_member's_sign": {"agree": 5, "disagree": 0, "too_close_to_tell": 1}, "on_each_pair's_order": {"agree": 14, "disagree": 0, "too_close_to_tell": 1}, "mean_difference": -0.0117, "mean_absolute_difference_as_percent_of_the_mean_size": 4.0, "mean_absolute_difference_in_changes_between_members_as_percent_of_their_mean_size": 5.0}, "PBEsol against HSE06": {"on_each_member's_sign": {"agree": 5, "disagree": 0, "too_close_to_tell": 1}, "on_each_pair's_order": {"agree": 14, "disagree": 0, "too_close_to_tell": 1}, "mean_difference": -0.07, "mean_absolute_difference_as_percent_of_the_mean_size": 13.1, "mean_absolute_difference_in_changes_between_members_as_percent_of_their_mean_size": 10.3}}}]}